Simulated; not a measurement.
{"formula": "Pb3(PO4)2", "space_group": "C2/c", "property": "infrared spectrum", "method": {"name": "r²SCAN, from the harmonic vibrations at Γ and the Born charges", "program": "dft", "known_error": "In our tests of r²SCAN on 200 measured infrared and Raman lines of 41 crystals, half of the frequencies were within 1.6% and nine in ten within 7%, soft ones worst, but no intensity was compared with a measurement."}, "notes": ["By symmetry, the optical modes are 19Ag + 20Bg, seen in Raman spectra alone; and 18Au + 18Bu, seen in infrared spectra alone.", "Only a few kinds of bond are examined in naming a mode's motion, so it may also stretch others.", "The lines are at their harmonic, transverse frequencies. Stability away from Γ wasn't calculated. Intensities are areas, averaged over directions and for a mole of the formula as it's written. A relative one has the largest as 100, and is null where symmetry forbids the line. Brackets give the direction of the field that is absorbed. Only the main shares of the kinetic energy are given.", "The values leave out spin–orbit coupling.", "The remaining notes are on the crystal's structure and ground state.", "The gap in r²SCAN is typically 20 to 30% too narrow, by our tests.", "With spin–orbit coupling a gap in r²SCAN is usually too narrow, so it needn't be nearer the real one than the gap without."], "values": {"infrared_active_lines": 36, "strongest_line_cm-1": 950, "its_intensity_km_per_mol": 2212, "total_intensity_km_per_mol": 10295, "highest_polar_longitudinal_frequency_cm-1": 1100, "lines": [{"frequency_cm-1": 33, "symmetry": "Bg", "relative_intensity": null, "raman_active": true, "kinetic_energy": "Pb 83%"}, {"frequency_cm-1": 34, "symmetry": "Bu (⊥ b)", "relative_intensity": 0, "raman_active": false, "kinetic_energy": "Pb 90%"}, {"frequency_cm-1": 37, "symmetry": "Bg", "relative_intensity": null, "raman_active": true, "kinetic_energy": "Pb 87%"}, {"frequency_cm-1": 52, "symmetry": "Bu (⊥ b)", "relative_intensity": 0, "raman_active": false, "kinetic_energy": "Pb 98%"}, {"frequency_cm-1": 56, "symmetry": "Ag", "relative_intensity": null, "raman_active": true, "kinetic_energy": "Pb 96%"}, {"frequency_cm-1": 58, "symmetry": "Bg", "relative_intensity": null, "raman_active": true, "kinetic_energy": "Pb 86%"}, {"frequency_cm-1": 60, "symmetry": "Ag", "relative_intensity": null, "raman_active": true, "kinetic_energy": "Pb 87%"}, {"frequency_cm-1": 62, "symmetry": "Au (∥ b)", "relative_intensity": 0, "raman_active": false, "kinetic_energy": "Pb 88%"}, {"frequency_cm-1": 64, "symmetry": "Ag", "relative_intensity": null, "raman_active": true, "kinetic_energy": "Pb 89%"}, {"frequency_cm-1": 75, "symmetry": "Bu (⊥ b)", "relative_intensity": 6, "raman_active": false, "kinetic_energy": "Pb 80%, O 16%"}, {"frequency_cm-1": 76, "symmetry": "Au (∥ b)", "relative_intensity": 0, "raman_active": false, "kinetic_energy": "Pb 88%"}, {"frequency_cm-1": 80, "symmetry": "Bg", "relative_intensity": null, "raman_active": true, "kinetic_energy": "Pb 90%"}, {"frequency_cm-1": 83, "symmetry": "Ag", "relative_intensity": null, "raman_active": true, "kinetic_energy": "Pb 47%, O 40%"}, {"frequency_cm-1": 90, "symmetry": "Au (∥ b)", "relative_intensity": 0, "raman_active": false, "kinetic_energy": "O 71%"}, {"frequency_cm-1": 91, "symmetry": "Bg", "relative_intensity": null, "raman_active": true, "kinetic_energy": "Pb 81%"}, {"frequency_cm-1": 92, "symmetry": "Au (∥ b)", "relative_intensity": 7, "raman_active": false, "kinetic_energy": "Pb 62%, O 30%"}, {"frequency_cm-1": 92, "symmetry": "Ag", "relative_intensity": null, "raman_active": true, "kinetic_energy": "Pb 51%, O 40%"}, {"frequency_cm-1": 101, "symmetry": "Bu (⊥ b)", "relative_intensity": 11, "raman_active": false, "kinetic_energy": "O 54%, Pb 31%"}, {"frequency_cm-1": 113, "symmetry": "Bg", "relative_intensity": null, "raman_active": true, "kinetic_energy": "O 50%, Pb 37%"}, {"frequency_cm-1": 122, "symmetry": "Bu (⊥ b)", "relative_intensity": 22, "raman_active": false, "kinetic_energy": "O 63%, Pb 22%, P 15%", "motion": "shifts PO₄ groups"}, {"frequency_cm-1": 129, "symmetry": "Bg", "relative_intensity": null, "raman_active": true, "kinetic_energy": "O 75%, P 15%"}, {"frequency_cm-1": 133, "symmetry": "Bg", "relative_intensity": null, "raman_active": true, "kinetic_energy": "O 73%, P 19%", "motion": "shifts PO₄ groups"}, {"frequency_cm-1": 133, "symmetry": "Ag", "relative_intensity": null, "raman_active": true, "kinetic_energy": "O 74%, P 20%", "motion": "shifts PO₄ groups"}, {"frequency_cm-1": 134, "symmetry": "Au (∥ b)", "relative_intensity": 27, "raman_active": false, "kinetic_energy": "O 48%, Pb 42%", "motion": "stretches Pb–O"}, {"frequency_cm-1": 144, "symmetry": "Bu (⊥ b)", "relative_intensity": 15, "raman_active": false, "kinetic_energy": "O 79%", "motion": "turns PO₄ groups"}, {"frequency_cm-1": 145, "symmetry": "Au (∥ b)", "relative_intensity": 0, "raman_active": false, "kinetic_energy": "O 75%, P 16%"}, {"frequency_cm-1": 145, "symmetry": "Ag", "relative_intensity": null, "raman_active": true, "kinetic_energy": "O 75%, P 19%", "motion": "shifts PO₄ groups"}, {"frequency_cm-1": 153, "symmetry": "Au (∥ b)", "relative_intensity": 4, "raman_active": false, "kinetic_energy": "O 83%", "motion": "turns PO₄ groups"}, {"frequency_cm-1": 170, "symmetry": "Bg", "relative_intensity": null, "raman_active": true, "kinetic_energy": "O 90%", "motion": "turns PO₄ groups"}, {"frequency_cm-1": 172, "symmetry": "Bu (⊥ b)", "relative_intensity": 3, "raman_active": false, "kinetic_energy": "O 80%"}, {"frequency_cm-1": 183, "symmetry": "Ag", "relative_intensity": null, "raman_active": true, "kinetic_energy": "O 85%", "motion": "turns PO₄ groups"}, {"frequency_cm-1": 190, "symmetry": "Au (∥ b)", "relative_intensity": 0, "raman_active": false, "kinetic_energy": "O 85%", "motion": "turns PO₄ groups"}, {"frequency_cm-1": 192, "symmetry": "Ag", "relative_intensity": null, "raman_active": true, "kinetic_energy": "O 89%", "motion": "turns PO₄ groups"}, {"frequency_cm-1": 194, "symmetry": "Bu (⊥ b)", "relative_intensity": 4, "raman_active": false, "kinetic_energy": "O 90%", "motion": "turns PO₄ groups"}, {"frequency_cm-1": 211, "symmetry": "Bg", "relative_intensity": null, "raman_active": true, "kinetic_energy": "O 81%", "motion": "stretches Pb–O"}, {"frequency_cm-1": 228, "symmetry": "Au (∥ b)", "relative_intensity": 2, "raman_active": false, "kinetic_energy": "O 85%", "motion": "turns PO₄ groups"}, {"frequency_cm-1": 231, "symmetry": "Ag", "relative_intensity": null, "raman_active": true, "kinetic_energy": "O 83%", "motion": "turns PO₄ groups"}, {"frequency_cm-1": 243, "symmetry": "Bg", "relative_intensity": null, "raman_active": true, "kinetic_energy": "O 81%", "motion": "stretches Pb–O"}, {"frequency_cm-1": 248, "symmetry": "Bu (⊥ b)", "relative_intensity": 9, "raman_active": false, "kinetic_energy": "O 84%", "motion": "turns PO₄ groups"}, {"frequency_cm-1": 382, "symmetry": "Bg", "relative_intensity": null, "raman_active": true, "kinetic_energy": "O 98%", "motion": "bends PO₄ groups"}, {"frequency_cm-1": 392, "symmetry": "Bu (⊥ b)", "relative_intensity": 0, "raman_active": false, "kinetic_energy": "O 98%", "motion": "bends PO₄ groups"}, {"frequency_cm-1": 406, "symmetry": "Ag", "relative_intensity": null, "raman_active": true, "kinetic_energy": "O 99%", "motion": "bends PO₄ groups"}, {"frequency_cm-1": 415, "symmetry": "Bu (⊥ b)", "relative_intensity": 0, "raman_active": false, "kinetic_energy": "O 100%", "motion": "bends PO₄ groups"}, {"frequency_cm-1": 421, "symmetry": "Au (∥ b)", "relative_intensity": 0, "raman_active": false, "kinetic_energy": "O 100%", "motion": "bends PO₄ groups"}, {"frequency_cm-1": 424, "symmetry": "Bg", "relative_intensity": null, "raman_active": true, "kinetic_energy": "O 99%", "motion": "bends PO₄ groups"}, {"frequency_cm-1": 427, "symmetry": "Ag", "relative_intensity": null, "raman_active": true, "kinetic_energy": "O 98%", "motion": "bends PO₄ groups"}, {"frequency_cm-1": 463, "symmetry": "Au (∥ b)", "relative_intensity": 0, "raman_active": false, "kinetic_energy": "O 98%", "motion": "bends PO₄ groups"}, {"frequency_cm-1": 520, "symmetry": "Bu (⊥ b)", "relative_intensity": 16, "raman_active": false, "kinetic_energy": "O 72%, P 28%", "motion": "bends PO₄ groups"}, {"frequency_cm-1": 521, "symmetry": "Au (∥ b)", "relative_intensity": 4, "raman_active": false, "kinetic_energy": "O 73%, P 27%", "motion": "bends PO₄ groups"}, {"frequency_cm-1": 532, "symmetry": "Ag", "relative_intensity": null, "raman_active": true, "kinetic_energy": "O 72%, P 27%", "motion": "bends PO₄ groups"}, {"frequency_cm-1": 538, "symmetry": "Au (∥ b)", "relative_intensity": 6, "raman_active": false, "kinetic_energy": "O 72%, P 28%", "motion": "bends PO₄ groups"}, {"frequency_cm-1": 538, "symmetry": "Bg", "relative_intensity": null, "raman_active": true, "kinetic_energy": "O 76%, P 24%", "motion": "bends PO₄ groups"}, {"frequency_cm-1": 540, "symmetry": "Bu (⊥ b)", "relative_intensity": 9, "raman_active": false, "kinetic_energy": "O 75%, P 25%", "motion": "bends PO₄ groups"}, {"frequency_cm-1": 541, "symmetry": "Ag", "relative_intensity": null, "raman_active": true, "kinetic_energy": "O 76%, P 24%", "motion": "bends PO₄ groups"}, {"frequency_cm-1": 554, "symmetry": "Bg", "relative_intensity": null, "raman_active": true, "kinetic_energy": "O 80%, P 20%", "motion": "bends PO₄ groups"}, {"frequency_cm-1": 579, "symmetry": "Ag", "relative_intensity": null, "raman_active": true, "kinetic_energy": "O 76%, P 24%", "motion": "bends PO₄ groups"}, {"frequency_cm-1": 581, "symmetry": "Bg", "relative_intensity": null, "raman_active": true, "kinetic_energy": "O 75%, P 24%", "motion": "bends PO₄ groups"}, {"frequency_cm-1": 582, "symmetry": "Au (∥ b)", "relative_intensity": 12, "raman_active": false, "kinetic_energy": "O 75%, P 25%", "motion": "bends PO₄ groups"}, {"frequency_cm-1": 586, "symmetry": "Bu (⊥ b)", "relative_intensity": 8, "raman_active": false, "kinetic_energy": "O 80%, P 20%", "motion": "bends PO₄ groups"}, {"frequency_cm-1": 921, "symmetry": "Bg", "relative_intensity": null, "raman_active": true, "kinetic_energy": "O 97%", "motion": "stretches P–O symmetrically"}, {"frequency_cm-1": 921, "symmetry": "Au (∥ b)", "relative_intensity": 3, "raman_active": false, "kinetic_energy": "O 97%", "motion": "stretches P–O symmetrically"}, {"frequency_cm-1": 922, "symmetry": "Bu (⊥ b)", "relative_intensity": 1, "raman_active": false, "kinetic_energy": "O 98%", "motion": "stretches P–O symmetrically"}, {"frequency_cm-1": 927, "symmetry": "Ag", "relative_intensity": null, "raman_active": true, "kinetic_energy": "O 99%", "motion": "stretches P–O symmetrically"}, {"frequency_cm-1": 950, "symmetry": "Bu (⊥ b)", "relative_intensity": 100, "raman_active": false, "kinetic_energy": "O 56%, P 44%", "motion": "stretches P–O antisymmetrically"}, {"frequency_cm-1": 959, "symmetry": "Bg", "relative_intensity": null, "raman_active": true, "kinetic_energy": "O 57%, P 43%", "motion": "stretches P–O antisymmetrically"}, {"frequency_cm-1": 963, "symmetry": "Ag", "relative_intensity": null, "raman_active": true, "kinetic_energy": "O 55%, P 44%", "motion": "stretches P–O antisymmetrically"}, {"frequency_cm-1": 966, "symmetry": "Bu (⊥ b)", "relative_intensity": 62, "raman_active": false, "kinetic_energy": "O 56%, P 44%", "motion": "stretches P–O antisymmetrically"}, {"frequency_cm-1": 967, "symmetry": "Au (∥ b)", "relative_intensity": 21, "raman_active": false, "kinetic_energy": "O 59%, P 41%", "motion": "stretches P–O antisymmetrically"}, {"frequency_cm-1": 973, "symmetry": "Ag", "relative_intensity": null, "raman_active": true, "kinetic_energy": "O 57%, P 43%", "motion": "stretches P–O antisymmetrically"}, {"frequency_cm-1": 996, "symmetry": "Bg", "relative_intensity": null, "raman_active": true, "kinetic_energy": "O 55%, P 45%", "motion": "stretches P–O antisymmetrically"}, {"frequency_cm-1": 1001, "symmetry": "Au (∥ b)", "relative_intensity": 20, "raman_active": false, "kinetic_energy": "O 58%, P 42%", "motion": "stretches P–O antisymmetrically"}, {"frequency_cm-1": 1026, "symmetry": "Au (∥ b)", "relative_intensity": 69, "raman_active": false, "kinetic_energy": "O 58%, P 42%", "motion": "stretches P–O antisymmetrically"}, {"frequency_cm-1": 1035, "symmetry": "Ag", "relative_intensity": null, "raman_active": true, "kinetic_energy": "O 58%, P 42%", "motion": "stretches P–O antisymmetrically"}, {"frequency_cm-1": 1039, "symmetry": "Bg", "relative_intensity": null, "raman_active": true, "kinetic_energy": "O 57%, P 43%", "motion": "stretches P–O antisymmetrically"}, {"frequency_cm-1": 1053, "symmetry": "Bu (⊥ b)", "relative_intensity": 19, "raman_active": false, "kinetic_energy": "O 56%, P 44%", "motion": "stretches P–O antisymmetrically"}]}, "structure": {"cell": {"a": 11.008, "b": 8.802, "c": 8.897, "beta": 113.11}, "sites": [["Pb", "4e", 0, 0.0869, 0.25], ["Pb", "8f", 0.1474, 0.4538, 0.9389], ["P", "8f", 0.2133, 0.2017, 0.6994], ["O", "8f", 0.134, 0.3022, 0.2374], ["O", "8f", 0.1589, 0.0817, 0.5612], ["O", "8f", 0.1579, 0.3609, 0.6429], ["O", "8f", 0.1734, 0.157, 0.8429]], "relaxed_in": "r²SCAN", "starting_structure": "a measured one from the Crystallography Open Database"}, "ground_state": {"method": "r²SCAN", "program": "dft", "energy_above_hull_meV_per_atom": 0, "magnetic_order": "none"}, "notes_on_the_results": {"notes": ["The Born charges, as means over directions and each element's atoms, are 3.28 for Pb, 3.57 for P and −2.12 for O. A line's dipole needn't follow from the mean Born charges, since their principal values run from 2.52 to 3.97 for Pb and from −3.40 to −1.04 for O."]}, "run_times": {"this_property": ["r²SCAN DFPT Γ-point phonons, permittivity and Born charges with their ground state (26 atoms, 30 k-points, further k-points of its own for the field's response): 2.0 min on 16 vCPUs (Intel Xeon)."]}}